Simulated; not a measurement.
{"formula": "Y2Mg2Cu", "space_group": "Ibam", "property": "plasma frequency and Fermi velocity", "method": {"name": "r²SCAN", "program": "The DFT code and BoltzTraP2 26.3.1", "known_error": "In our tests on 28 metals, its plasma frequencies missed the measured ones by 13% in the median and were mostly too high, most of all in the magnets Fe and FeSn, at 1.7 and 2.6 times the measured."}, "notes": ["BoltzTraP2 interpolated the bands from 2592 irreducible k-points. The sums over the Fermi surface are at 300 K, without spin–orbit coupling. The plasma frequency is Drude's, unscreened. All electrons are taken to have one mean free path λ, which isn't calculated. Correlations that make electrons heavier are left out."], "structure": {"cell": {"a": 6.431, "b": 13.638, "c": 5.513}, "sites": [["Y", "8j", 0.1738, 0.1734, 0], ["Mg", "8j", 0.1642, 0.423, 0], ["Cu", "4a", 0, 0, 0.25]], "relaxed_in": "r²SCAN", "starting_structure": "a calculated one from the Alexandria database"}, "values": {"plasma_frequency_eV": 2.55, "rms_fermi_velocity_1e5_m_per_s": 3.07, "resistivity_times_mean_free_path_1e-16_ohm_m2": 25.9, "lowest_plasma_frequency_eV": 2.38, "highest_plasma_frequency_eV": 2.78, "resistivity_times_mean_free_path_along_best_axis_1e-16_ohm_m2": 22.4, "resistivity_times_mean_free_path_along_worst_axis_1e-16_ohm_m2": 28.4}, "ground_state": {"method": "r²SCAN", "program": "dft", "energy_above_hull_meV_per_atom": 78, "magnetic_order": "none"}, "notes_on_the_results": {"notes": ["The plasma frequency is 2.78 eV along c, 2.48 along a and 2.38 along b, with a root mean square of 2.55. On their own k-mesh, these sums have 0.64 states per eV and atom at the Fermi level.", "The resistivity times λ is 22.4 × 10⁻¹⁶ Ω m² along c, 27.7 along a and 28.4 along b, with a harmonic mean of 25.9."]}, "run_times": {"this_property": ["r²SCAN single point with band energies, 10 runs (10 atoms, 200 k-points): from 7 s (bands at 65 k-points) to 34 s (bands at 1,296 k-points) on 16 vCPUs (AMD EPYC), summing to 3.4 min.", "BoltzTraP2, band interpolation and Boltzmann transport, 5 runs (10 atoms, 8 bands): from 3 s (65 irreducible k-points) to 50 s (2,592 irreducible k-points) on 4 vCPUs (AMD EPYC), summing to 69 s.", "Together these used 58 vCPU-minutes."]}}